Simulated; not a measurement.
{"material": "amorphous La₀.₇Nb₀.₃O₁.₈ on monolayer MoS₂", "family": "amorphous insulators on monolayer channels", "design": {"channel": "MoS2", "host": "La", "guest": "Nb", "share": 0.3, "nitrogen": 0}, "what": "one cell of amorphous La₀.₇Nb₀.₃O₁.₈", "formula": "La24Nb10O61", "method": "Quenched from the melt with the learned potential PET-MAD, which also gave the vibrations, and relaxed with its cell in r²SCAN (our DFT code). The gap with vibrations is from one snapshot, so its difference from the gap at rest is noisy. A gap is at Γ. It passes over one filled level for every 20 anions, and up to as many empty ones that are spread over fewer than ten atoms. The optical permittivity is from r²SCAN in VASP.", "check_against_measurements": {"summary": "This method failed its check, against 20 barriers for holes by photoemission on MoS₂ and WS₂ of one or more layers. A change of insulator was 1.31 eV off (root mean square), where 0.5 was allowed and predicting no change gives 1.28. The values were 1.0 eV off, and the worst, one each of TiO₂ and ZnO, 2.5 eV. Three changes of channel on silica were 0.95 eV off, against 0.57. Six conduction edges by internal photoemission were from 0.4 eV too low to 1.4 eV too high. These figures are from before hydrogen was tethered to the anions in the melt. The channel's gap, which the barrier for electrons subtracts, is unchecked, as are the density, the permittivity and the bonds.", "properties": {}}, "caveats": ["By our own rule, a cell is partly crystallised if its cations' strongest Bragg peak is over half a perfect crystal's. Glassy ones have 0.15 to 0.4 of it, and some lie between.", "The hybrid's gaps of these glasses can miss those of real films by about 2 eV either way. Silica's is 9.9 eV against a measured 8.9 (Afanas'ev and Stesmans, 2000)."], "quench_ps": 13.8, "partly_crystallised": false, "density_g_cm3": 5.567, "optical_permittivity_zz": 4.164, "gap_ev": {"r2scan": 3.82, "hse06": 4.865, "dielectric_dependent_pbe0": 5.54, "dielectric_dependent_pbe0_with_vibrations": 5.208}, "cations": {"La": {"anions_around": 7.125, "median_bond_angstrom": 2.502}, "Nb": {"anions_around": 5.6, "median_bond_angstrom": 1.964}}, "largest_force_left_ev_angstrom": 0.109, "structure_from_learned_potential": {"lattice_angstrom": [[11.588, 0.0, 0.0], [0.0, 11.588, 0.0], [0.0, 0.0, 11.588]], "sites_fractional": [["O", 0.1007, 0.8598, 0.7129], ["O", 0.8835, 0.3352, 0.3158], ["O", 0.2001, 0.3887, 0.8672], ["La", 0.558, 0.5604, 0.4681], ["La", 0.9089, 0.6663, 0.0407], ["O", 0.6656, 0.1058, 0.5116], ["Nb", 0.4752, 0.7223, 0.1561], ["O", 0.8376, 0.588, 0.2226], ["La", 0.4863, 0.717, 0.861], ["Nb", 0.3131, 0.3227, 0.9676], ["La", 0.8471, 0.133, 0.409], ["La", 0.2447, 0.7218, 0.6272], ["O", 0.0567, 0.6326, 0.8543], ["O", 0.0997, 0.704, 0.1044], ["La", 0.4326, 0.3318, 0.239], ["O", 0.013, 0.8531, 0.2938], ["Nb", 0.7639, 0.4512, 0.2592], ["O", 0.4806, 0.2823, 0.0343], ["O", 0.6036, 0.5509, 0.8067], ["O", 0.4133, 0.263, 0.8153], ["O", 0.3137, 0.6436, 0.7956], ["Nb", 0.2421, 0.4214, 0.4498], ["La", 0.9238, 0.4454, 0.5073], ["O", 0.2728, 0.1681, 0.9943], ["O", 0.201, 0.1305, 0.6417], ["La", 0.7247, 0.849, 0.2603], ["O", 0.3173, 0.3026, 0.5334], ["O", 0.0953, 0.3286, 0.541], ["O", 0.9318, 0.0123, 0.1193], ["O", 0.9842, 0.2386, 0.0274], ["O", 0.773, 0.3667, 0.1142], ["La", 0.3533, 0.9955, 0.0895], ["La", 0.7824, 0.1649, 0.7251], ["Nb", 0.0602, 0.1934, 0.6225], ["Nb", 0.7506, 0.5822, 0.7451], ["O", 0.5805, 0.9239, 0.3925], ["La", 0.2208, 0.5976, 0.9866], ["O", 0.0393, 0.4817, 0.054], ["O", 0.0246, 0.0738, 0.5113], ["Nb", 0.5368, 0.1801, 0.8952], ["La", 0.6659, 0.8934, 0.5871], ["La", 0.0349, 0.0545, 0.9237], ["La", 0.2327, 0.121, 0.4153], ["O", 0.1904, 0.7974, 0.4519], ["O", 0.5848, 0.119, 0.7495], ["O", 0.5674, 0.7005, 0.2969], ["O", 0.4464, 0.1154, 0.2371], ["O", 0.5648, 0.6462, 0.0438], ["O", 0.6009, 0.4584, 0.231], ["O", 0.8138, 0.9719, 0.6889], ["O", 0.4307, 0.7321, 0.5434], ["O", 0.5473, 0.2515, 0.388], ["O", 0.0546, 0.1236, 0.2826], ["La", 0.9944, 0.8705, 0.5104], ["La", 0.3656, 0.4518, 0.7276], ["O", 0.2377, 0.9707, 0.2732], ["O", 0.7677, 0.8079, 0.0748], ["Nb", 0.992, 0.756, 0.7758], ["O", 0.4054, 0.4733, 0.9325], ["O", 0.5193, 0.4201, 0.605], ["O", 0.6779, 0.2604, 0.9084], ["O", 0.7009, 0.079, 0.2609], ["O", 0.4188, 0.0588, 0.4661], ["O", 0.8457, 0.4591, 0.6979], ["O", 0.8835, 0.2485, 0.5661], ["O", 0.8301, 0.0818, 0.9078], ["O", 0.371, 0.7701, 0.0209], ["O", 0.2652, 0.3957, 0.105], ["O", 0.9709, 0.6966, 0.6199], ["O", 0.1031, 0.4873, 0.3667], ["O", 0.8214, 0.7204, 0.8045], ["O", 0.809, 0.5218, 0.9187], ["O", 0.9562, 0.8598, 0.9016], ["O", 0.1502, 0.9699, 0.0637], ["La", 0.1379, 0.6808, 0.289], ["La", 0.3911, 0.8476, 0.3889], ["O", 0.8195, 0.9129, 0.4335], ["O", 0.9956, 0.2058, 0.7724], ["O", 0.5366, 0.044, 0.9767], ["La", 0.7977, 0.1715, 0.081], ["O", 0.3712, 0.483, 0.3767], ["La", 0.4926, 0.2195, 0.5895], ["La", 0.0708, 0.3369, 0.1947], ["Nb", 0.0671, 0.9793, 0.205], ["La", 0.7452, 0.901, 0.8967], ["O", 0.5076, 0.8781, 0.1737], ["O", 0.3351, 0.6946, 0.2395], ["O", 0.6982, 0.6516, 0.6084], ["O", 0.597, 0.8478, 0.7733], ["La", 0.6206, 0.454, 0.9946], ["O", 0.2368, 0.2955, 0.32], ["O", 0.2359, 0.5273, 0.5775], ["Nb", 0.56, 0.0891, 0.3536], ["La", 0.9764, 0.3986, 0.8923], ["O", 0.7436, 0.4804, 0.4235]]}, "structure_after_r2scan": {"lattice_angstrom": [[10.959, 0.289, 0.307], [0.289, 11.947, 0.456], [0.307, 0.456, 11.968]], "sites_fractional": [["O", 0.1036, 0.9076, 0.7775], ["O", 0.8739, 0.3416, 0.3332], ["O", 0.1893, 0.3764, 0.8647], ["La", 0.5069, 0.5234, 0.435], ["La", 0.8971, 0.6545, 0.0204], ["O", 0.6871, 0.0931, 0.5784], ["Nb", 0.5324, 0.7489, 0.1444], ["O", 0.828, 0.5635, 0.1954], ["La", 0.4625, 0.7322, 0.8603], ["Nb", 0.3161, 0.3166, 0.9548], ["La", 0.819, 0.1469, 0.4242], ["La", 0.2063, 0.6546, 0.6081], ["O", 0.0412, 0.6653, 0.8422], ["O", 0.1031, 0.6668, 0.0973], ["La", 0.4056, 0.3352, 0.2302], ["O", 0.0094, 0.8442, 0.2886], ["Nb", 0.7507, 0.4424, 0.2602], ["O", 0.4901, 0.2933, 0.0432], ["O", 0.5931, 0.5641, 0.8018], ["O", 0.4363, 0.2878, 0.8108], ["O", 0.3105, 0.6414, 0.776], ["Nb", 0.2131, 0.4289, 0.4334], ["La", 0.8903, 0.452, 0.5145], ["O", 0.3502, 0.153, 0.9632], ["O", 0.2366, 0.1683, 0.6051], ["La", 0.7647, 0.8693, 0.2763], ["O", 0.3566, 0.3053, 0.4309], ["O", 0.0917, 0.3564, 0.5573], ["O", 0.9074, 0.9856, 0.1307], ["O", 0.9764, 0.2192, 0.0183], ["O", 0.7728, 0.346, 0.131], ["La", 0.374, 0.9979, 0.1078], ["La", 0.7846, 0.1483, 0.7308], ["Nb", 0.0713, 0.2068, 0.616], ["Nb", 0.7601, 0.595, 0.7552], ["O", 0.6069, 0.916, 0.4242], ["La", 0.1909, 0.572, 0.9509], ["O", 0.0189, 0.469, 0.0202], ["O", 0.0411, 0.0977, 0.5116], ["Nb", 0.5395, 0.1808, 0.9094], ["La", 0.702, 0.8791, 0.6003], ["La", 0.0272, 0.0293, 0.9257], ["La", 0.2315, 0.1365, 0.3913], ["O", 0.2067, 0.7707, 0.448], ["O", 0.5832, 0.0889, 0.7954], ["O", 0.5721, 0.7044, 0.2952], ["O", 0.4093, 0.1341, 0.2466], ["O", 0.5272, 0.6313, 0.0512], ["O", 0.5765, 0.4471, 0.2367], ["O", 0.8493, 0.9339, 0.7242], ["O", 0.4279, 0.6725, 0.5316], ["O", 0.5883, 0.1975, 0.3862], ["O", 0.0149, 0.1258, 0.2687], ["La", 0.0417, 0.8979, 0.4862], ["La", 0.4315, 0.4671, 0.7246], ["O", 0.207, 0.9733, 0.3009], ["O", 0.7024, 0.7938, 0.1009], ["Nb", 0.9769, 0.8133, 0.7807], ["O", 0.3885, 0.4658, 0.9359], ["O", 0.5422, 0.3804, 0.5858], ["O", 0.6829, 0.2681, 0.8939], ["O", 0.7153, 0.0624, 0.2663], ["O", 0.4149, 0.0412, 0.4565], ["O", 0.8712, 0.475, 0.7092], ["O", 0.8824, 0.2571, 0.5784], ["O", 0.8216, 0.067, 0.9141], ["O", 0.4823, 0.8535, 0.0081], ["O", 0.2413, 0.3389, 0.0973], ["O", 0.0086, 0.7605, 0.6278], ["O", 0.0834, 0.5455, 0.4242], ["O", 0.7998, 0.7236, 0.8238], ["O", 0.7977, 0.5138, 0.9186], ["O", 0.9251, 0.8496, 0.9351], ["O", 0.1568, 0.986, 0.0778], ["La", 0.1685, 0.6868, 0.2679], ["La", 0.4144, 0.822, 0.3987], ["O", 0.8482, 0.939, 0.4447], ["O", 0.012, 0.1839, 0.7662], ["O", 0.5854, 0.07, 0.0243], ["La", 0.7752, 0.1536, 0.0837], ["O", 0.3118, 0.5145, 0.3211], ["La", 0.4787, 0.2012, 0.5735], ["La", 0.0257, 0.3251, 0.1701], ["Nb", 0.0555, 0.9853, 0.2095], ["La", 0.6994, 0.9104, 0.9169], ["O", 0.525, 0.9317, 0.2304], ["O", 0.3604, 0.7743, 0.2048], ["O", 0.7434, 0.6592, 0.6114], ["O", 0.5804, 0.8454, 0.7662], ["La", 0.6131, 0.4496, 0.9998], ["O", 0.1612, 0.3262, 0.3258], ["O", 0.2931, 0.4788, 0.5607], ["Nb", 0.5427, 0.0587, 0.3354], ["La", 0.9589, 0.3718, 0.8793], ["O", 0.718, 0.4938, 0.4093]]}, "run_times": ["r²SCAN and HSE06 on the channel in our DFT code, 2 runs (3 to 12 atoms): 8 to 30 s each on 16 vCPUs (AMD EPYC, Intel Xeon).", "melt, quench and vibrations of the glass with PET-MAD, 6 runs (95 atoms): 1,487 to 1,831 s each on 4 vCPUs (AMD EPYC, Intel Xeon).", "r²SCAN relaxation of the glass in our DFT code, 6 runs (95 atoms): 283 to 873 s each on 16 vCPUs (AMD EPYC, Intel Xeon).", "levels of the glass in our DFT code, once with HSE06 and twice with dielectric-dependent PBE0, 6 runs (95 atoms): 254 to 528 s each on 16 vCPUs (AMD EPYC, Intel Xeon).", "melt and quench of the film with PET-MAD, 16 runs (113 atoms): 694 to 1,954 s each on 4 vCPUs (AMD EPYC, Intel Xeon).", "relaxation of the sheet on the film with PET-MAD and D3, 16 runs (149 atoms): 241 to 1,990 s each on 4 vCPUs (AMD EPYC, Intel Xeon).", "r²SCAN+rVV10 relaxation of the stack in our DFT code, 16 runs (149 atoms): 72 to 165 s each on 16 vCPUs (AMD EPYC)."]}